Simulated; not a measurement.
{"formula": "CaYCuTeS2", "space_group": "Cmcm", "property": "lattice thermal conductivity", "of": {"temperature_K": 300}, "method": {"name": "the phonons' Boltzmann equation with three-phonon, four-phonon and isotope scattering, and wave-like tunnelling between branches, on forces from r²SCAN", "program": "The DFT code, phono3py 4.13 and FourPhonon 1.3, with our own scripts for the force constants", "known_error": "In our test of r²SCAN near 300 K on 44 crystals that are bonded in three dimensions, it lay typically 13% above single crystals' measured values and 50% above polycrystals', and one in ten was off by a factor of 2."}, "notes": ["Te and S are ordered here on sites with like surroundings, over which a real sample may mix them at random. The conductivity is the ordered model's. Scattering by disorder is left out, so the disordered alloy's may be several times lower, above all where it mixes unlike masses.", "The conductivity is a mean over directions, for the perfect lattice as it is at 0 K, whether or not that survives to this temperature.", "The force constants were fitted to the forces in 118 randomly displaced supercells, with Born charges found by perturbation theory with r²SCAN.", "The strongest bonds set the cubic forces' share, which says little of a loosely held atom.", "The carriers' medians are weighted by the heat that each mode carries, and that of the free path needn't be the product of the other two. These medians follow whichever modes still carry the heat, so more scattering can raise them.", "The carriers' speed along a direction is only its part that way, and the figures that name no direction are of the mean.", "Branches are counted from the lowest at each wavevector.", "The phonons' mesh has 750 wavevectors, and a listed mode's share of the heat is that of all its equivalent wavevectors together. The modes nearest Γ also stand for the longer waves that the mesh misses, so their shares, and those of the lowest frequencies, depend on the mesh.", "Tunnelling between branches is in the conductivity, and is left out of the shares of the heat and of the medians.", "Wavevectors q are in the reciprocal axes of the conventional cell. After ≡ comes the shortest equivalent one.", "The values leave out spin–orbit coupling.", "The remaining notes are on the crystal's structure and ground state.", "r²SCAN puts Cu's and Ag's filled d levels too high, so such a compound's gap is typically 0.6 to 1.1 eV too narrow, and can close."], "caution": "Some of these results are doubtful; see the notes after them.", "structure": {"cell": {"a": 3.942, "b": 13.579, "c": 10.979}, "sites": [["Ca", "4c", 0, 0.2062, 0.25], ["Y", "4a", 0, 0, 0], ["Cu", "4c", 0, 0.5173, 0.25], ["Te", "4c", 0, 0.8916, 0.25], ["S", "8f", 0, 0.3774, 0.5851]], "relaxed_in": "r²SCAN", "starting_structure": "a calculated one from the Open Quantum Materials Database"}, "values": {"conductivity_W_per_m_K": 2.9, "conductivity_by_axis_W_per_m_K": {"a": 3.9, "b": 1.6, "c": 3.2}, "isotopically_pure_conductivity_W_per_m_K": 2.9, "conductivity_in_100_nm_grains_W_per_m_K": 2.2, "conductivity_by_axis_within_one_100_nm_grain_W_per_m_K": {"a": 3.0, "b": 1.1, "c": 2.5}, "frequency_below_which_heat_is_carried_in_100_nm_grains_cm-1": {"50%": 53, "90%": 141}, "percent_of_heat_by_the_lowest_three_branches_in_100_nm_grains": 57, "lattice_thermal_diffusivity_mm2_per_s": 1.8, "isochoric_heat_capacity_MJ_per_m3_K": 1.59, "heat_carriers": {"median_free_path_nm": 26, "median_speed_km_per_s": 2.2, "median_lifetime_ps": 11, "percent_of_heat_capacity_that_carries_half_the_heat": 1.6}, "heat_carriers_along_the_best_direction": {"median_speed_km_per_s": 1.7, "median_lifetime_ps": 8.4, "percent_of_heat_capacity_that_carries_half_the_heat": 1.4}, "heat_carriers_along_the_worst_direction": {"median_speed_km_per_s": 1.9, "median_lifetime_ps": 17, "percent_of_heat_capacity_that_carries_half_the_heat": 0.25}, "frequency_below_which_heat_is_carried_cm-1": {"50%": 46, "90%": 112}, "percent_of_heat_by_frequency_cm-1": {"0 to 20": 12, "20 to 40": 30, "40 to 60": 27, "60 to 80": 12, "80 to 100": 6, "100 to 120": 4, "120 to 140": 2, "140 to 160": 2, "160 to 180": 1, "over 180": 5}, "percent_of_heat_by_branch": {"1": 31, "2": 16, "3": 18, "4": 6, "5": 6, "6": 3, "7 to 36": 19}, "modes_that_carry_the_most_heat": [{"branch": 3, "at": "q = (1/15, 0, 0)", "equivalent_wavevectors": 2, "frequency_cm-1": 30, "speed_km_per_s": 5.1, "lifetime_ps": 48, "percent_of_heat": 3.3}, {"branch": 1, "at": "q = (0, 1/5, 1/5)", "equivalent_wavevectors": 4, "frequency_cm-1": 18, "speed_km_per_s": 2.9, "lifetime_ps": 70, "percent_of_heat": 2.7}, {"branch": 2, "at": "q = (1/15, 1/5, 0)", "equivalent_wavevectors": 4, "frequency_cm-1": 19, "speed_km_per_s": 2.5, "lifetime_ps": 52, "percent_of_heat": 1.5}, {"branch": 1, "at": "q = (1/15, 1/5, 1/5)", "equivalent_wavevectors": 8, "frequency_cm-1": 20, "speed_km_per_s": 2.4, "lifetime_ps": 32, "percent_of_heat": 1.4}, {"branch": 3, "at": "q = (1/15, 1/5, 0)", "equivalent_wavevectors": 4, "frequency_cm-1": 35, "speed_km_per_s": 4.7, "lifetime_ps": 15, "percent_of_heat": 1.4}, {"branch": 3, "at": "q = (1/15, 1/5, 1/5)", "equivalent_wavevectors": 8, "frequency_cm-1": 39, "speed_km_per_s": 4.1, "lifetime_ps": 10, "percent_of_heat": 1.4}, {"branch": 3, "at": "q = (1/15, 0, 1/5)", "equivalent_wavevectors": 4, "frequency_cm-1": 36, "speed_km_per_s": 4.2, "lifetime_ps": 17, "percent_of_heat": 1.4}, {"branch": 3, "at": "q = (0, 1/5, 0)", "equivalent_wavevectors": 2, "frequency_cm-1": 19, "speed_km_per_s": 3.8, "lifetime_ps": 35, "percent_of_heat": 1.1}], "heat_capacity_weighted_anharmonic_linewidth_percent_of_frequency": 2.3, "cubic_forces_at_classical_thermal_displacements_percent_of_harmonic": 21, "four_phonon_percent_of_heat_carrying_phonons_scattering": 8, "tunnelling_percent_of_conductivity": 5}, "ground_state": {"method": "r²SCAN", "program": "dft", "energy_above_hull_meV_per_atom": 65, "magnetic_order": "none"}, "notes_on_the_results": {"notes": ["The conductivity would be 9% higher without four-phonon scattering, and 2% lower in the relaxation-time approximation.", "Our own correction for the longest sound waves, which phono3py's mesh samples poorly, gives 9% of the conductivity.", "The grains' walls are taken to scatter every phonon. The conductivity in grains includes 0.15 W/(m K) of tunnelling, which was calculated again with the walls' scattering added to the modes' widths. The values by axis within one grain include tunnelling.", "Tunnelling isn't calculated again for the mean values without four-phonon scattering and with one isotope of each element, but is held at 0.15 W/(m K).", "By the fitted force constants, the lowest optical mode at Γ is 53 cm⁻¹, moving the atoms mostly along a, with 54% of its kinetic energy on Te and 38% on Cu; and the lowest mode of the waves that double the cell, at the zone-boundary point q = (1, 0, 0) ≡ (0, 1, 0), is 8 cm⁻¹, moving the atoms mostly along c, with 37% of its kinetic energy on Te, 25% on Y, 15% on Cu and 15% on S. Under 40 cm⁻¹ the fit can be off by tens of cm⁻¹, and can hide a weak instability. A mode can be low because its atoms are heavy, so these shares needn't show which atom is held most loosely.", "In its harmonic spectrum, by frozen waves, a mode at Γ or on the zone's boundary is too soft, beside the calculation's noise, to be sure of its frequency or that it's real."]}, "run_times": {"this_property": ["Drawing of randomly displaced supercells: 2 s on 4 vCPUs (AMD EPYC).", "r²SCAN single point, 106 runs: from 6 s (48 atoms, 5 k-points) to 85 s (60 atoms, 24 k-points) on 16 vCPUs, summing to 36 min.", "r²SCAN single point, 16 runs (36 atoms, 2×2×2 k-mesh): 26 to 42 s each on 4 vCPUs (Intel Xeon), summing to 8.9 min.", "r²SCAN DFPT permittivity and Born charges with their ground state (12 atoms, 96 k-points, 324-point k-mesh for the density and further k-points of its own for the field's response): 2.3 min on 16 vCPUs (Intel Xeon).", "phono3py and FourPhonon, phonon Boltzmann transport with three-phonon scattering and randomly sampled four-phonon processes, after a fit of force constants to given forces (12 atoms, 750 three-phonon q-points): 4.2 min on 16 vCPUs (AMD EPYC).", "Together these used 12 vCPU-hours."]}}